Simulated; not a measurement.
{"formula": "Na2ZrGe2O7", "space_group": "P-1", "property": "band gap under pressure", "method": {"name": "r²SCAN, from cells of slightly less and more volume with the shape and atoms relaxed, at 0 K", "program": "dft", "known_error": "In our tests of r²SCAN on nine mostly stiff crystals without moments, the gap's dE/d ln V was on average 1.0 eV from the measured one and its dE/dP 7 meV per GPa, though a soft crystal's error per GPa can be many times that."}, "notes": ["The remaining notes are on the crystal's structure and ground state.", "The gap in r²SCAN is typically 20 to 30% too narrow, by our tests."], "structure": {"cell": {"a": 5.641, "b": 6.65, "c": 9.157, "alpha": 70.23, "beta": 89.02, "gamma": 87.21}, "sites": [["Na", "2i", 0.2255, 0.4085, 0.1192], ["Na", "2i", 0.2699, 0.1571, 0.5055], ["Zr", "2i", 0.2678, 0.8014, 0.2771], ["Ge", "2i", 0.1977, 0.5529, 0.6644], ["Ge", "2i", 0.2755, 0.8536, 0.8561], ["O", "2i", 0.0471, 0.0202, 0.7532], ["O", "2i", 0.1021, 0.504, 0.3409], ["O", "2i", 0.2149, 0.5928, 0.8493], ["O", "2i", 0.2517, 0.7906, 0.5142], ["O", "2i", 0.2793, 0.7969, 0.0545], ["O", "2i", 0.4026, 0.3504, 0.6693], ["O", "2i", 0.4461, 0.0905, 0.2301]], "relaxed_in": "r²SCAN", "starting_structure": "a calculated one from the Materials Project"}, "values": {"gap_slope_with_pressure_meV_per_GPa": 40.2, "gap_slope_with_log_volume_eV": -3.17, "least_direct_gap_slope_with_log_volume_eV": -3.17, "hydrostatic_bulk_modulus_GPa": 78.9}, "ground_state": {"method": "r²SCAN", "program": "dft", "energy_above_hull_meV_per_atom": 0, "band_gap_eV": 4.55, "magnetic_order": "none"}, "notes_on_the_results": {"notes": ["With 2% less and more volume (steps of 0.02 in ln V), and the shape and atoms relaxed, the pressure changes by +1.66 and −1.49 GPa, which is a bulk modulus of 78.9 GPa. Each 1% of volume changes a by 0.23%, b by 0.39% and c by 0.39%, and the angles too.", "The r²SCAN gap changes by +63 meV when squeezed and by −64 meV when stretched, so dE/d ln V is −3.17 eV and dE/dP is 40.2 meV per GPa.", "The gap stays direct, so the least direct gap has nearly the same slope."]}, "run_times": {"this_property": ["r²SCAN relaxation in a fixed cell, 11 runs (24 atoms, 144 k-points): from 24 s (3 steps) to 71 s (6 steps) on 16 vCPUs (AMD EPYC), summing to 8.2 min.", "r²SCAN single point with band energies, 3 runs (24 atoms, 36 k-points, bands at 82 k-points): 13 to 15 s each on 16 vCPUs (AMD EPYC), summing to 41 s.", "Together these used 2.4 vCPU-hours."]}}